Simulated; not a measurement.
{"formula": "Ni4Zn", "space_group": "I4/m", "property": "plasma frequency and Fermi velocity", "method": {"name": "r²SCAN", "program": "The DFT code and BoltzTraP2 26.3.1", "known_error": "In our tests on 28 metals, its plasma frequencies missed the measured ones by 13% in the median and were mostly too high, most of all in the magnets Fe and FeSn, at 1.7 and 2.6 times the measured."}, "notes": ["BoltzTraP2 interpolated the bands from 1352 irreducible k-points. The sums over the Fermi surface are at 300 K, without spin–orbit coupling. The plasma frequency is Drude's, unscreened. All electrons are taken to have one mean free path λ, which isn't calculated. Correlations that make electrons heavier are left out.", "These are the figures of the magnetic order that is given, and can change much with that order.", "The remaining notes are on the crystal's structure and ground state.", "r²SCAN can give a metal moments that are too large, or that the real one lacks, and can choose the wrong order."], "structure": {"cell": {"a": 5.567, "c": 3.522}, "sites": [["Ni", "8h", 0.1964, 0.4008, 0], ["Zn", "2a", 0, 0, 0]], "relaxed_in": "r²SCAN", "starting_structure": "a calculated one from the Alexandria database"}, "values": {"plasma_frequency_eV": 5.56, "rms_fermi_velocity_1e5_m_per_s": 4.14, "resistivity_times_mean_free_path_1e-16_ohm_m2": 9.26, "lowest_plasma_frequency_eV": 5.55, "highest_plasma_frequency_eV": 5.6, "resistivity_times_mean_free_path_along_best_axis_1e-16_ohm_m2": 8.22, "resistivity_times_mean_free_path_along_worst_axis_1e-16_ohm_m2": 9.88, "spin_polarisation_of_current_percent": 74}, "ground_state": {"method": "r²SCAN", "program": "dft", "energy_above_hull_meV_per_atom": 19, "magnetic_order": "ferromagnetic"}, "notes_on_the_results": {"notes": ["The plasma frequency is 5.55 eV in the ab plane and 5.60 along c, with a root mean square of 5.56.", "The resistivity times λ is 9.88 × 10⁻¹⁶ Ω m² in the ab plane and 8.22 along c, with a harmonic mean of 9.26.", "The mean plasma frequency is 5.19 eV for the majority spin and 2.00 eV for the minority spin, which add in squares. In these sums the two spins have 0.17 and 0.58 states per eV and atom, with root-mean-square velocities of 8.10 and 1.69 × 10⁵ m/s. With one relaxation time, the current's spin polarisation is 74%, in favour of the majority spin."]}, "run_times": {"this_property": ["r²SCAN single point with band energies, 6 runs (5 atoms, 2,048 k-points, spin-polarised): from 13 s (bands at 181 k-points) to 18 s (bands at 320 k-points) on 16 vCPUs (AMD EPYC), summing to 93 s.", "BoltzTraP2, band interpolation and Boltzmann transport, 3 runs (5 atoms): from 26 s (13 bands, 181 irreducible k-points) to 46 s (14 bands, 1,352 irreducible k-points) on 4 vCPUs (AMD EPYC), summing to 99 s.", "Together these used 31 vCPU-minutes."]}}